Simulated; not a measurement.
{"material": "amorphous La₄₅Al₃₉Hf₁₆ oxide", "nominal_atomic_percent": {"Al": 15.12, "Hf": 6.2, "La": 17.44, "O": 61.24}, "how_its_cells_were_made": "The learned potential PET-MAD-S 1.6 cooled 6 melts of about 98 atoms (starting temperature 3400 to 4100 K) at 75 to 91 K/ps, with its pressure corrected to DFT's, to 45% of their starting temperature, and then to 300 K in a few ps. VASP, in r²SCAN+rVV10 without spin, then relaxed each glass's atoms and volume at 0 K. Springs kept the hot anions from pairing. So fast a quench leaves more disorder than a real glass has, and the composition may really crystallise or unmix.", "cell": "Number 3 of 6. One cell's values scatter about the glass's.", "atoms_in_the_cell": {"Al": 15, "Hf": 6, "La": 17, "O": 60}, "structure": {"method": "A learned potential's quench, last relaxed in r²SCAN+rVV10 by our DFT code.", "cubic_cell_side_angstrom": 11.071, "positions_angstrom": {"Al": [[0.64, 6.1, 6.93], [10.52, 8.96, 10.93], [10.83, 7.59, 2.61], [3.42, 6.88, 8.3], [0.33, 4.87, 3.78], [4.42, 10.53, 7.5], [1.88, 9.5, 9.25], [4.49, 4.11, 9.74], [5.73, 6.81, 2.93], [5.41, 4.24, 1.59], [2.6, 1.75, 7.55], [10.01, 8.62, 7.91], [9.7, 10.2, 3.52], [5.28, 9.58, 1.77], [7.73, 8.04, 0.76]], "Hf": [[8.49, 4.83, 2.09], [10.33, 2.05, 1.54], [5.4, 8.4, 5.84], [10.99, 0.59, 8.01], [5.76, 2.52, 7.58], [6.72, 3.82, 4.69]], "La": [[1.26, 3.38, 9.57], [8.02, 0.06, 6.04], [10.4, 5.87, 10.49], [7.3, 10.25, 9.66], [8.77, 7.17, 5.18], [4.05, 0.9, 10.62], [1.83, 10.28, 1.93], [9.58, 3.76, 7.14], [4.14, 0.89, 4.39], [6.93, 1.2, 2.36], [7.99, 2.86, 10.07], [7.0, 6.42, 8.66], [2.45, 3.3, 2.02], [0.55, 1.48, 4.75], [3.09, 4.63, 5.43], [2.86, 6.84, 0.56], [1.45, 9.18, 5.57]], "O": [[8.9, 9.36, 0.41], [8.5, 6.48, 0.89], [7.7, 2.28, 7.62], [10.19, 5.94, 3.06], [6.48, 1.85, 5.26], [1.52, 4.98, 0.25], [0.65, 9.6, 7.97], [4.96, 7.29, 7.48], [5.43, 10.5, 3.25], [4.77, 5.86, 1.77], [4.22, 1.15, 6.99], [1.87, 3.25, 7.0], [6.05, 4.07, 8.96], [6.11, 10.09, 7.43], [3.44, 1.05, 1.8], [2.61, 2.64, 4.29], [0.2, 5.2, 8.34], [8.63, 1.32, 0.71], [10.06, 1.53, 6.47], [5.28, 3.38, 3.13], [6.83, 8.07, 10.29], [8.69, 4.88, 9.13], [2.36, 6.5, 6.91], [1.12, 8.32, 3.4], [0.22, 7.72, 0.92], [3.7, 2.81, 8.87], [7.19, 8.78, 5.2], [0.88, 9.98, 10.66], [3.49, 10.25, 8.95], [10.74, 0.29, 2.61], [0.03, 3.24, 3.09], [0.17, 5.06, 5.53], [1.55, 0.56, 6.63], [4.36, 3.51, 0.33], [9.44, 8.53, 3.1], [2.45, 7.85, 9.42], [10.21, 7.98, 9.53], [3.7, 8.98, 1.28], [7.93, 4.96, 5.9], [8.41, 7.81, 7.48], [8.29, 0.14, 3.71], [0.95, 2.03, 0.63], [10.81, 7.57, 6.59], [1.98, 5.22, 3.37], [9.32, 10.38, 8.16], [9.7, 3.88, 0.75], [7.04, 5.69, 3.39], [10.33, 10.18, 5.18], [3.86, 5.7, 9.54], [3.88, 9.69, 6.03], [5.22, 3.97, 6.17], [5.93, 10.71, 0.57], [8.22, 3.24, 3.37], [6.4, 8.17, 1.98], [4.85, 7.16, 4.4], [5.99, 1.29, 9.38], [7.0, 3.99, 0.96], [10.29, 2.24, 9.06], [2.1, 10.89, 4.09], [1.71, 1.15, 9.02]]}}, "density": {"method": "The volume that VASP's r²SCAN+rVV10 gave after the learned potential's quench.", "known_error": "It was 4% from the measured density (root mean square) in 45 oxide glasses and dense films.", "g_per_cm3": 5.87}, "thermal_conductivity": {"method": "Calculated by the harmonic theory of Allen and Feldman, in r²SCAN+rVV10 without spin, by our plane-wave PAW DFT code. That relaxed the cell's atoms again at its volume, to 0.003 eV/Å, and found its force constants by perturbation theory, at 500 eV and Γ. They were interpolated to 4×4×4 wavevectors, with the long-ranged forces of the Born charges. A mode's diffusivity sums its couplings to the others by the heat flux, and we gave that sum's delta function a Gaussian's standard deviation of 1.1 meV, which is four spacings of the lower half of the modes. The modes have Bose–Einstein statistics, and the structure is frozen at every temperature. Anharmonicity, the long free paths of sound waves, any electrons' heat and a film's interfaces are left out.", "known_error": "It usually reads low, and it failed its check on films. For about 55 bulk oxide glasses at room temperature, it gave a median 0.8 of the measured value, and 0.65 to 1.1 for eight in ten. About a quarter of those were measured as diffusivities, which we multiplied by our own heat capacities. For 19 oxide and nitride films the median was 0.8 too, but that range was 0.5 to 1.6, and it predicted the changes between one laboratory's films no better than assuming none. In–Zn and In–Ga–Zn oxides read 0.45 to 0.75, and no oxide of Hf or Zr could be checked. Other temperatures are nearly unchecked, and the cold values can be much lower still, as Si₃N₄'s was at 100 K.", "cautions": ["Some of these results are doubtful; see the notes after them."], "at_300_k_w_per_m_k": 0.769, "along_x_y_and_z_at_300_k_w_per_m_k": [0.758, 0.751, 0.8], "by_temperature_w_per_m_k": {"100 K": 0.378, "150 K": 0.529, "200 K": 0.638, "250 K": 0.715, "300 K": 0.769, "400 K": 0.837, "500 K": 0.874, "600 K": 0.896}, "notes_on_the_results": {"cautions": ["In this cell, some interpolated modes away from Γ are imaginary, and are left out."]}}, "dielectric_response": {"method": "Perturbation theory in r²SCAN+rVV10 by our DFT code, on a shifted 2×2×2 mesh, with the ions' part from the harmonic modes at Γ. One soft mode can dominate that part in a cell.", "known_error": "These weren't themselves checked against measurements. In 356 oxide cells both constants were a median 2% above those of a method in VASP, whose static constant erred by about 25% against measured oxides. That one was 1.6 to 1.8 times too high for five of nine films with much La or Zr, and only 0.4 to 0.6 of the four highest measured constants, those of Nb₂O₅, SrTa₂O₆, LaLuO₃ and a bismuth borate.", "electronic_dielectric_constant": 3.76, "static_dielectric_constant": 19.0, "mean_born_charges_e": {"Al": 2.75, "Hf": 4.58, "La": 4.04, "O": -2.29}}, "run_times": ["r²SCAN+rVV10 relaxation, perturbation theory with a field and Allen–Feldman sums in our DFT code (98 atoms): 728 s on 16 vCPUs (AMD EPYC)."]}